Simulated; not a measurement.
{"formula": "NbV3(PO4)6", "space_group": "P1", "property": "refractive index and optical absorption", "method": {"name": "r²SCAN+U by independent particles, moved to HSE06's gap, without excitons, local fields, phonons or spin–orbit coupling", "program": "dft", "known_error": "We have no test on magnets, and in our tests on 54 other crystals with direct gaps over 1.2 eV, it missed the refractive index measured below the gap by 3% on average."}, "notes": ["HSE06 can hold up moments and open a false gap in a compound that is really a metal, as many with one d electron or a mixed valence are.", "The onsets share the error of HSE06's gap. In our tests on seven magnetic oxides of Ti or V, HSE06's gap was 0.9 to 2.2 eV wider than the measured one.", "Coordinates of k are in the reciprocal axes of the conventional cell.", "The remaining notes are on the crystal's structure and ground state.", "r²SCAN+U can choose the wrong magnetic order, or give one to a crystal that really has none.", "A U can give moments to a compound with one d electron that really has none, as it does the metal SrVO₃, and VO₂, whose ions really pair.", "With a U, an order of the d orbitals can distort a crystal far more than it really does."], "caution": "Some of these results are doubtful; see the notes after them.", "values": {"refractive_index_at_long_wavelengths": 1.99, "electronic_permittivity": 3.96, "refractive_index_at_589_nm": 2.62, "refractive_index_at_589_nm_by_polarisation": {"at 40° from a": 2.2, "at 50° from a": 2.29, "at 37° from b": 3.36}, "birefringence_at_long_wavelengths": 0.074, "birefringence_at_589_nm": 1.16, "abbe_number": null, "onset_of_direct_absorption_at_1_per_μm_eV": 2.08, "onset_above_band_gap_eV": 0.0, "onset_of_direct_absorption_at_10_per_μm_eV": 2.13, "direct_absorption_at_589_nm_per_μm": 4.7, "efficiency_of_an_ideal_solar_cell_0.5_μm_thick_by_direct_absorption_percent": 16.4}, "structure": {"cell": {"a": 8.431, "b": 8.467, "c": 8.698, "alpha": 118.77, "beta": 90.26, "gamma": 119.86}, "sites": [["Nb", "1a", 0, 0, 0], ["V", "1a", 0.2871, 0.5741, 0.8497], ["V", "1a", 0.5023, 0.0022, 0.504], ["V", "1a", 0.7819, 0.5666, 0.3439], ["P", "1a", 0.1068, 0.7711, 0.1716], ["P", "1a", 0.1768, 0.781, 0.6687], ["P", "1a", 0.4021, 0.5152, 0.1784], ["P", "1a", 0.6079, 0.4958, 0.6716], ["P", "1a", 0.6605, 0.0643, 0.1696], ["P", "1a", 0.8912, 0.0624, 0.6614], ["O", "1a", 0.0106, 0.6659, 0.4996], ["O", "1a", 0.08, 0.2655, 0.7061], ["O", "1a", 0.1037, 0.9426, 0.1526], ["O", "1a", 0.1394, 0.6296, 0.0002], ["O", "1a", 0.1577, 0.9382, 0.8425], ["O", "1a", 0.1769, 0.6101, 0.6837], ["O", "1a", 0.2063, 0.3116, 0.1403], ["O", "1a", 0.2712, 0.8998, 0.3478], ["O", "1a", 0.3688, 0.9276, 0.6501], ["O", "1a", 0.4001, 0.5419, 0.0197], ["O", "1a", 0.4396, 0.7124, 0.3612], ["O", "1a", 0.4425, 0.5223, 0.7123], ["O", "1a", 0.4846, 0.8854, 0.9974], ["O", "1a", 0.5521, 0.2769, 0.6412], ["O", "1a", 0.5562, 0.474, 0.198], ["O", "1a", 0.6251, 0.0598, 0.341], ["O", "1a", 0.6387, 0.4961, 0.5018], ["O", "1a", 0.7254, 0.0932, 0.6458], ["O", "1a", 0.7275, 0.2827, 0.2019], ["O", "1a", 0.7914, 0.6783, 0.8405], ["O", "1a", 0.8294, 0.0369, 0.1398], ["O", "1a", 0.8486, 0.8641, 0.4802], ["O", "1a", 0.8898, 0.0292, 0.8216], ["O", "1a", 0.9148, 0.6223, 0.1797]], "relaxed_in": "r²SCAN+U (U = 1 eV on V)", "starting_structure": "a calculated one from the Materials Project"}, "ground_state": {"method": "r²SCAN+U", "program": "dft", "energy_above_hull_meV_per_atom": 14, "magnetic_order": "ferromagnetic", "kind_of_order_is_decided_in_this_method": false}, "notes_on_the_results": {"notes": ["Every transition is moved up by 1.34 eV, which makes the least direct gap 2.08 eV, as in HSE06. That is also its band gap.", "The transition across r²SCAN+U's least direct gap, at the zone-boundary point k = (0.5, 0, −0.5), is weak: its Kane energy 2|p|²/m is 0.06 eV, as a mean over polarisations. No transition at that point up to 3.0 eV higher has a mean Kane energy of 1 eV. But absorption is strong just above that gap, so the transition across the least direct gap doesn't describe the edge.", "Some polarisation reaches 1 per μm at 2.08 eV, and at 2.18 eV all of them do, a spread of 0.10 eV. The first polarisation lies at 38° from c and the last at 50° from a, 82° apart.", "Up to 9 eV, the mean ε₂, smoothed by 0.1 eV, has peaks of 2.0 at 2.2 eV, 4.6 at 4.1 eV, 2.9 at 5.4 eV and 2.1 at 7.6 eV.", "Light of 589 nm lies above the direct gap, so the index there is the real part of a complex one, which we haven't tested and which can change fast with the wavelength. The mean index doesn't rise from 656 nm to 486, where it is 2.20 and 1.94, so it has no Abbe number.", "The mean indices, the absorption, its onsets and the efficiency are from n and k averaged over the three principal polarisations, whose permittivities are the eigenvalues of the complex tensor. The electronic permittivity is the mean of those eigenvalues in the static limit, and so needn't be the mean index squared. At 589 nm the three polarisations have indices of 2.20, 2.29 and 3.36, and coefficients 4πk/λ of 0.32, 0.84 and 13 per μm. The onsets that are given for single polarisations are for linear ones, which needn't be these. Where the polarisations differ much, a real film or powder can be far from their mean, depending on its grains' size and orientation.", "Sunlight (AM1.5G) offers 12.9 mA/cm² above the band gap of 2.08 eV, of which a film 500 nm thick on a mirror, with no reflection at its front, absorbs 10.0. With only the radiative loss of a perfect absorber with that gap, a film's efficiency would be 16.4%. That is as uncertain as the absorption near the edge.", "The shift exceeds the gap that it corrects, so the strength of the absorption near the edge is uncertain. Where that absorption is strong, the index is uncertain too, even at long wavelengths. In a magnet one shift for all transitions is crude, and those within an ion's own shell, which colour many such crystals, are missing.", "The remaining notes are on the crystal's structure and ground state.", "The crystal's relaxation began in space group R3 with 34 atoms in the primitive cell, and didn't keep that symmetry.", "The magnetic order is undecided, since the lowest states are too close to rank with confidence.", "The gap depends on the order: in r²SCAN+U and on the same k-points, another state, with opposed spins and no net moment, has a gap that is 0.06 eV wider."]}, "run_times": {"this_property": ["HSE06 single point with band energies (34 atoms, 3×3×3 k-mesh, bands at 9 k-points, spin-polarised): 2.9 min on 32 vCPUs (AMD EPYC).", "r²SCAN+U single point with independent-particle optics, 2 runs (34 atoms, 108 k-points, spin-polarised): 4.5 min (1 k-point for the optics, 63 empty bands) and 81 min (118 empty bands, k·p interpolation between the k-points) on 16 vCPUs (AMD EPYC).", "Together these used 24 vCPU-hours."]}}